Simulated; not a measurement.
{"formula": "C26H24MnN6O2S2", "space_group": "P-1", "property": "effective masses", "method": {"name": "r²SCAN+rVV10 without spin–orbit coupling or phonons, as the bare bands' conductivity masses, averaged over each edge's carriers at 300 K", "program": "The DFT code and BoltzTraP2 26.3.1", "known_error": "We have no test on magnets or on bands as narrow as its electrons' and holes', whose masses depend strongly on the functional, and whose real carriers often hop as small polarons."}, "notes": ["A carrier's mass is the harmonic mean over directions.", "The distance to the next band is the least at one k-point, among the states within 0.1 eV of the edge.", "The moments are held in their order, which a real crystal may have lost at 300 K. Another order, even of nearly the same energy, can halve or double a heavy mass.", "Values are capped at 50 mₑ. A heavier mass is only rough, and the interpolation's noise can make it far too light.", "The remaining notes are on the crystal's structure and ground state.", "Without a U, the gap in r²SCAN+rVV10 of a compound with moments on an open d shell can be several times too narrow.", "r²SCAN+rVV10 can choose the wrong magnetic order, or give one to a crystal that really has none."], "caution": "Some of these results are doubtful; see the notes after them.", "values": {"electron_mass_mₑ": 5.7, "electron_masses_by_direction_mₑ": {"at 5° from [1−10]": 2.5, "at 19° from [110]": 8.5, "normal to the ab plane": "over 50"}, "electron_density_of_states_mass_mₑ": 5.1, "effective_density_of_conduction_states_at_300_K_per_cm3": 2.9e+20, "distance_to_the_next_conduction_band_of_its_spin_eV": 0.0, "hole_mass_mₑ": "over 50", "hole_masses_by_direction_mₑ": {"at 7° from the normal to the bc plane": "over 50", "at 5° from b": "over 50", "at 2° from the normal to the ab plane": "over 50"}, "hole_density_of_states_mass_mₑ": 14, "effective_density_of_valence_states_at_300_K_per_cm3": 1.3e+21, "distance_to_the_next_valence_band_of_its_spin_eV": 0.5}, "structure": {"cell": {"a": 5.661, "b": 8.641, "c": 12.666, "alpha": 85.59, "beta": 84.66, "gamma": 74.27}, "sites": [["N", "2i", 0.0202, 0.7663, 0.9374], ["N", "2i", 0.0537, 0.4276, 0.1468], ["N", "2i", 0.3253, 0.8913, 0.0809], ["H", "2i", 0.049, 0.4536, 0.3599], ["H", "2i", 0.1208, 0.3624, 0.6933], ["H", "2i", 0.1324, 0.05, 0.2771], ["H", "2i", 0.1994, 0.6235, 0.1531], ["H", "2i", 0.2626, 0.2033, 0.5751], ["H", "2i", 0.3058, 0.7966, 0.7], ["H", "2i", 0.3328, 0.2089, 0.1208], ["H", "2i", 0.3018, 0.4034, 0.8566], ["H", "2i", 0.3733, 0.4385, 0.208], ["H", "2i", 0.3937, 0.6457, 0.9656], ["H", "2i", 0.4161, 0.0536, 0.4127], ["H", "2i", 0.4646, 0.6558, 0.5332], ["Mn", "1a", 0, 0, 0], ["C", "2i", 0.0667, 0.5609, 0.311], ["C", "2i", 0.064, 0.1177, 0.3474], ["C", "2i", 0.113, 0.7183, 0.4685], ["C", "2i", 0.1465, 0.279, 0.1104], ["C", "2i", 0.1372, 0.2033, 0.5153], ["C", "2i", 0.1832, 0.7977, 0.639], ["C", "2i", 0.1871, 0.5153, 0.2017], ["C", "2i", 0.1861, 0.5189, 0.8791], ["C", "2i", 0.2206, 0.6399, 0.3683], ["C", "2i", 0.2292, 0.6401, 0.9313], ["C", "2i", 0.2239, 0.1191, 0.4241], ["C", "2i", 0.2719, 0.7188, 0.5465], ["C", "2i", 0.4957, 0.9067, 0.1216], ["O", "2i", 0.4326, 0.6351, 0.3357], ["S", "2i", 0.2717, 0.0683, 0.8223]], "relaxed_in": "r²SCAN+rVV10", "starting_structure": "a measured one from the Crystallography Open Database"}, "ground_state": {"method": "r²SCAN+rVV10", "program": "dft", "energy_above_hull_meV_per_atom": 207, "magnetic_order": "antiferromagnetic"}, "notes_on_the_results": {"notes": ["Electrons: 2.47 mₑ at 5° from [1−10], 8.50 at 19° from [110] and 230 normal to the ab plane, with a harmonic mean of 5.68. Their density-of-states mass, with all bands and valleys, is 5.09 mₑ. At the edge's own wavevector, the next band of its spin lies 0.09 eV higher. Among the states within 0.1 eV of the edge, that vertical distance falls to zero.", "Holes: 150 mₑ at 7° from the normal to the bc plane, 210 at 5° from b and 5700 at 2° from the normal to the ab plane, with a harmonic mean of 260. Their density-of-states mass, with all bands and valleys, is 14.0 mₑ. At the edge's own wavevector, the next band of its spin lies 0.51 eV lower. Among the states within 0.1 eV of the edge, that vertical distance falls to about 0.50 eV.", "The gap of these bands, 1.84 eV, is well under HSE06's, 3.40, so their edges may be other states than the real ones, or have other shapes.", "The magnetic cell is twice as large as the crystal's primitive cell. That folds the bands, so the next band can be the same one, brought from another wavevector.", "The remaining notes are on the crystal's structure and ground state.", "Its volume ends 7% smaller than in the measured structure from which it began. The calculation leaves out thermal and zero-point expansion."]}, "run_times": {"this_property": ["r²SCAN+rVV10 single point with band energies, 5 runs (122 atoms, 48 k-points, spin-polarised): from 70 s (bands at 1 k-point) to 8.9 min (bands at 244 k-points) on 16 vCPUs (AMD EPYC), summing to 28 min.", "BoltzTraP2, band interpolation and Boltzmann transport (122 atoms, 10 bands, 243 irreducible k-points): 4 s on 4 vCPUs (Intel Xeon).", "Together these used 7.4 vCPU-hours."]}}